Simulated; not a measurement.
{"formula": "K2Pu2HfSe6", "space_group": "C2/m", "property": "Bader charges", "method": {"name": "r²SCAN+rVV10, with Bader's analysis of the density", "program": "our DFT code", "known_error": "In our tests on over 100 crystals, our DFT code's and VASP's mean charges of an element differed by 0.01 e in the median, and by about 0.3 e at most, in perchlorates, where our DFT code's match a calculation with all the electrons."}, "notes": ["A Bader charge is not an oxidation state: in a salt it's usually smaller, and in an alloy it also counts how the atoms share the space.", "Our own script averages the atoms' charges, and gives any maximum of the density on a bond between two like atoms of a non-metal or metalloid to those atoms.", "The values leave out spin–orbit coupling.", "The remaining notes are on the crystal's structure and ground state.", "A partly filled 5f shell has several states in r²SCAN, and a calculation can end in one that is up to 0.1 eV per atom above the lowest, with another gap and another ranking of the magnetic orders.", "r²SCAN puts the filled 5f levels of plutonium too high and the empty ones too low, so the real gap may be much wider than r²SCAN's.", "r²SCAN+rVV10 can choose the wrong magnetic order, or give one to a crystal that really has none."], "caution": "The crystal's structure or ground state is in some doubt; see the notes after the results.", "structure": {"cell": {"a": 7.196, "b": 12.29, "c": 8.008, "beta": 107.9}, "sites": [["K", "4g", 0, 0.1724, 0], ["Pu", "4h", 0, 0.3336, 0.5], ["Hf", "2c", 0, 0, 0.5], ["Se", "4i", 0.2384, 0, 0.2981], ["Se", "8j", 0.226, 0.155, 0.703]], "relaxed_in": "r²SCAN+rVV10", "starting_structure": "a calculated one from the Alexandria database"}, "values": {"mean_charges_e": {"K": 0.81, "Pu": 1.73, "Hf": 2.13, "Se": -1.2}, "mean_basin_volumes_Å3": {"K": 22.2, "Pu": 21.5, "Hf": 13.5, "Se": 38.0}}, "ground_state": {"method": "r²SCAN+rVV10", "program": "our DFT code", "energy_above_hull_meV_per_atom": 20, "magnetic_order": "antiferromagnetic"}, "notes_on_the_results": {"notes": ["The basins leave out 2% of the cell, where the density is under 0.001 electrons per bohr³.", "The remaining notes are on the crystal's structure and ground state.", "The ground state's moments on plutonium are the spins alone, without the orbital moments that spin–orbit coupling brings. The real moments on plutonium, and their order, may be quite different, or they may vanish.", "In its magnetic order, a distortion shifts atoms by up to 0.02 Å, which is averaged out in the structure that is given."]}, "run_times": {"this_property": ["Our DFT code, r²SCAN+rVV10 single point with Bader charges, with its SCF unconverged (44 atoms, 48 k-points, spin-polarised): 62 min on 16 vCPUs (Intel Xeon).", "Our DFT code, r²SCAN+rVV10 single point with Bader charges (44 atoms, 48 k-points, spin-polarised): 3.5 h on 32 vCPUs (Intel Xeon).", "Together these used 127 vCPU-hours."]}}